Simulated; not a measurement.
{"formula": "Na2Y(CO3)2(OH)", "space_group": "C2/c", "property": "band gap", "method": {"name": "HSE06, without phonons or spin–orbit coupling, but for the values that name the coupling", "program": "dft"}, "notes": ["Coordinates of k are in the reciprocal axes of the conventional cell."], "values": {"band_gap_eV": 6.73, "gap_type": "indirect", "valence_top_at": "zone-boundary point k = (0.5, 0.5, −0.5)", "conduction_bottom_at": "Γ", "least_direct_gap_eV": 6.79, "least_direct_gap_at": "Γ", "band_gap_with_spin_orbit_eV": 6.73}, "structure": {"cell": {"a": 17.3, "b": 6.081, "c": 11.176, "beta": 95.74}, "sites": [["Na", "8f", 0.11, 0.1043, 0.381], ["Na", "8f", 0.2345, 0.0907, 0.1422], ["Y", "8f", 0.0619, 0.3407, 0.6311], ["H", "8f", 0.1014, 0.3347, 0.8817], ["C", "8f", 0.0659, 0.2042, 0.1163], ["C", "8f", 0.2104, 0.4269, 0.5781], ["O", "8f", 0.0057, 0.313, 0.0689], ["O", "8f", 0.0625, 0.2605, 0.8274], ["O", "8f", 0.0819, 0.0135, 0.0798], ["O", "8f", 0.1092, 0.3005, 0.2002], ["O", "8f", 0.152, 0.4339, 0.4937], ["O", "8f", 0.2004, 0.3075, 0.6716], ["O", "8f", 0.2285, 0.0361, 0.9311]], "relaxed_in": "r²SCAN+rVV10", "starting_structure": "a calculated one from the Materials Project"}, "ground_state": {"method": "r²SCAN+rVV10", "program": "dft", "energy_above_hull_meV_per_atom": 6, "band_gap_eV": 5.37, "magnetic_order": "none"}, "notes_on_the_results": {"notes": ["Spin–orbit coupling doesn't change the gap in r²SCAN on this structure, and so is taken not to change HSE06's."], "on_the_method": {"known_error": "In our tests on 19 crystals other than halides to which it gave over 6 eV, HSE06 missed the measured gap, mostly an edge of absorption, by 0.65 eV on average, and was usually too narrow."}}, "run_times": {"this_property": ["HSE06 single point with band energies (52 atoms, 12 k-points, bands at 5 k-points): 46 s on 16 vCPUs (AMD EPYC).", "r²SCAN single point, 2 runs (52 atoms): 9 s (16 k-points) and 17 s (72 k-points) on 16 vCPUs (AMD EPYC).", "r²SCAN single point with band energies, 2 runs (52 atoms, 16 k-points): 26 s (bands at 57 k-points) and 26 s (bands at 49 k-points) on 16 vCPUs (AMD EPYC).", "r²SCAN+SOC single point with band energies (52 atoms, 16 k-points, with a search for the band edges over many further k-points): 34 s on 16 vCPUs (AMD EPYC).", "Together these used 42 vCPU-minutes.", "Of these, the runs added for a study of the band edges with spin–orbit coupling (methods run: r²SCAN, r²SCAN+SOC) used 30 vCPU-minutes.", "A calculation may also rest on runs that weren't added for it."]}}